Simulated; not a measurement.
{"formula": "BaSn3", "space_group": "R-3m", "property": "Bader charges", "method": {"name": "r²SCAN, with Bader's analysis of the density", "program": "our DFT code", "known_error": "In our tests on over 100 crystals, our DFT code's and VASP's mean charges of an element differed by 0.01 e in the median, and by about 0.3 e at most, in perchlorates, where our DFT code's match a calculation with all the electrons."}, "notes": ["A Bader charge is not an oxidation state: in a salt it's usually smaller, and in an alloy it also counts how the atoms share the space.", "Our own script averages the atoms' charges, and gives any maximum of the density on a bond between two like atoms of a non-metal or metalloid to those atoms.", "Electrons between the atoms, as in an electride, count as an atom's unless the density has a maximum there.", "The values leave out spin–orbit coupling.", "The remaining notes are on the crystal's structure and ground state.", "r²SCAN puts grey tin, the reference for Sn, about 0.1 eV per atom too far below white tin, the metal (against the real difference in Mehl et al., arXiv:2010.07168). So a metal's formation energy can be about 0.1 eV too high for each Sn atom, as our fit to measured intermetallics also finds, with a wide scatter. That changes its energy above the hull only where elemental Sn is a competing phase."], "structure": {"cell": {"a": 7.323, "c": 33.354}, "sites": [["Ba", "6c", 0, 0, 0.1319], ["Ba", "6c", 0, 0, 0.2882], ["Sn", "18h", 0.135, 0.865, 0.4582], ["Sn", "18h", 0.145, 0.855, 0.0392]], "relaxed_in": "r²SCAN", "starting_structure": "a guess, made by putting other elements into another crystal's structure, and relaxing or resizing it with learned potentials"}, "values": {"mean_charges_e": {"Ba": 1.2, "Sn": -0.4}, "mean_basin_volumes_Å3": {"Ba": 28.3, "Sn": 33.6}}, "ground_state": {"method": "r²SCAN", "program": "our DFT code", "energy_above_hull_meV_per_atom": 68, "magnetic_order": "none"}, "notes_on_the_results": {"notes": ["The remaining notes are on the crystal's structure and ground state.", "Another structure of this formula, a measured one (COD 1508415) in space group P6_3/mmc, lies 41 meV per atom below the crystal."]}, "run_times": {"this_property": ["Our DFT code, r²SCAN single point with Bader charges (16 atoms, 196 k-points): 14 s on 16 vCPUs (Intel Xeon)."]}}